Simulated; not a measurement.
{"material": "amorphous Zn₀.₉Hf₀.₁O₀.₆₇N₀.₂₉ on Si", "family": "amorphous insulators on silicon, germanium and other cubic channels", "design": {"channel": "Si", "host": "Zn", "guest": "Hf", "share": 0.1, "nitrogen": 0.3}, "what": "band alignment of amorphous Zn₀.₉Hf₀.₁O₀.₆₇N₀.₂₉ and Si(001), as the mean of 10 stacks", "method": "A stack is periodic, with two abrupt interfaces on Si(001), and has no native oxide, interlayer, hydrogen or fixed charge. The insulator has just enough extra anions to take the electrons of the faces' cut bonds. The insulator was melted and quenched between the faces by the learned potential PET-MAD, with every mass set to 25 u, under restraints that keep the channel whole, its back bonds free of anions, the anions apart and the film unpolarised. Then r²SCAN relaxed it for up to about eight steps at one k-point, with the channel's inner planes held, and lined up the two sides by the potentials at their atoms. The insulator's edges are medians over 6 cells of the glass alone, which PET-MAD quenched and r²SCAN relaxed. They are from PBE0 with 1/ε∞ of exact exchange, in one snapshot of PET-MAD's zero-point and 300 K vibrations. The channel's edges are HSE06's at r²SCAN's lattice, with the valence edge raised as spin–orbit coupling raises r²SCAN's. The code is our DFT code, but for the channel's lattice and spin–orbit shift and the glass's ε∞, which are VASP's. The optical permittivity is from r²SCAN in VASP.", "check_against_measurements": {"summary": "This method failed its check, against internal photoemission from one group on 12 channels and photoemission from seven groups on silicon. Between channels, a change in the insulator's conduction edge over the channel's valence edge was 0.68 eV off (root mean square), where 0.5 was allowed and predicting no change gives 0.70. A change of insulator was 0.69 eV off for electrons, against 0.64, and 0.87 for holes, against 0.92. Without silica, both were about twice as far off as predicting no change. Against internal photoemission, the conduction edges of insulators other than silica lay 0.5 eV too low on silicon, on average, and 0.5 eV too high on germanium. Barriers for holes were 0.7 eV too high on average, and Al₂O₃'s and HfO₂'s on silicon 0.9 to 2.3 eV too high. Nine of the alloy channels weren't compared, SiGe among them. The channel's gap, which the barrier for electrons subtracts, is unchecked, as are the density, the permittivity and the bonds.", "properties": {}}, "caveats": ["The potential feels no long-range field, and it sets where the ions near the interface end up, and so the interface's dipole. Melting eight pairs again in r²SCAN moved their mean barriers by up to 0.7 eV, and the standard errors leave that out.", "A stack has a gap if r²SCAN gives it over 0.3 eV at its one k-point. The others are averaged in, and the mean is unsound if they are the majority.", "By our own rule, a cell is partly crystallised if its cations' strongest Bragg peak is over half a perfect crystal's. Glassy ones have 0.15 to 0.4 of it, and some lie between.", "The hybrid's gaps of these glasses can miss those of real films by about 2 eV either way. Silica's is 9.9 eV against a measured 8.9 (Afanas'ev and Stesmans, 2000)."], "percent_of_stacks_with_a_gap": 0.0, "channel_gap_ev": 1.117, "values": {"electron_barrier_ev": null, "hole_barrier_ev": null, "insulator_gap_ev": 2.448, "density_g_cm3": 5.742, "optical_permittivity": 4.845}, "standard_errors_of_sampling": {"electron_barrier_ev": 0.124, "hole_barrier_ev": 0.13, "insulator_gap_ev": 0.071, "density_g_cm3": 0.043, "optical_permittivity": 0.082}, "standard_deviation_between_stacks_ev": 0.383, "with_the_glass_edges_from": {"r2scan": {"electron_barrier_ev": null, "hole_barrier_ev": null}, "hse06": {"electron_barrier_ev": null, "hole_barrier_ev": null}, "dielectric_dependent_pbe0_at_rest": {"electron_barrier_ev": null, "hole_barrier_ev": null}}, "partly_crystallised_but_counted_with_the_rest": {"stacks": "0 of 10", "cells_of_the_glass": "0 of 6"}, "definitions": "The barrier for holes is the channel's valence edge less the insulator's, and that for electrons is the insulator's conduction edge less the channel's. By our own rule, the glass's valence edge passes over one filled level for every 20 anions, which in oxides usually puts it 0.2 to 0.7 eV under the highest, and with nitrogen can put it further. Its conduction edge passes over up to as many empty levels that are spread over fewer than ten atoms.", "notes_on_the_results": {"why_null": "Most of this design's stacks have no gap, so charge can cross their interfaces and pin the line-up. The mean barriers are left null, as are those of each stack with no gap."}, "run_times": ["r²SCAN and HSE06 on the channel's crystal in our DFT code (8 atoms): 26 s on 16 vCPUs (Intel Xeon).", "melt, quench and vibrations of the glass with PET-MAD, 6 runs (137 atoms): 4,224 to 4,928 s each on 4 vCPUs (AMD EPYC).", "r²SCAN relaxation of the glass in our DFT code, 6 runs (137 atoms): 368 to 1,154 s each on 16 vCPUs (AMD EPYC, Intel Xeon).", "levels of the glass in our DFT code, once with HSE06 and twice with dielectric-dependent PBE0, 6 runs (137 atoms): 830 to 1,463 s each on 16 vCPUs (AMD EPYC, Intel Xeon).", "melt and quench of the insulator on the channel with PET-MAD, 10 runs (260 atoms): 600 to 1,435 s each on 16 vCPUs (AMD EPYC, Intel Xeon).", "r²SCAN relaxation of the stack in our DFT code, 10 runs (260 atoms): 284 to 438 s each on 16 vCPUs (AMD EPYC, Intel Xeon)."]}